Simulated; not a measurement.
{"formula": "CaGa2As2O7", "space_group": "R32", "property": "relaxed structure and formation energy", "method": {"name": "r²SCAN", "program": "dft", "known_error": "On oxides and halides in our tests, it missed measured formation enthalpies by 0.07 eV per atom and volumes by 1% on average. Its competing phases and elements may have used one too. Put on one zero, their energies agreed within 0.13 meV per atom in nine of ten, but about one magnetic run in fifty ended in another state."}, "notes": ["A learned potential took the relaxation's first steps, and DFT finished it. No distortion of lower symmetry was looked for, except any that an order of spins or orbitals brings, so the crystal may be unstable against one.", "The hull is built from a list of measured and predicted phases of these elements, in the same method. Most of those were relaxed by a learned potential and then loosely by DFT, which in a few left the potential's cell as it was.", "A label such as O1 counts that element's sites, in the structure's order.", "Our list of phases has no other structure of this formula, so none was compared.", "The gap in r²SCAN is typically 20 to 30% too narrow, by our tests."], "values": {"formation_energy_eV_per_atom": -1.985, "energy_above_hull_meV_per_atom": 21, "cohesive_energy_eV_per_atom": 4.77, "band_gap_eV": 4.39, "gap_is_direct": false, "least_direct_gap_eV": 4.51, "density_g_per_cm3": 4.02, "volume_Å3_per_atom": 15.19, "magnetic_order": "none", "dimensions_of_bonding": 3, "is_polar": false, "nearest_neighbours_Å": {"Ga–O": 1.77, "As–O": 1.79, "Ca–O": 2.43}, "neighbours": {"Ca": "6 O at 2.43 Å [CaO₆ trigonal prism]", "Ga": "4 O (1 at 1.77 and 3 at 1.86 Å) [GaO₄ tetrahedron]", "As": "3 O at 1.79 Å [AsO₃ trigonal pyramid]", "O1": "2 Ga at 1.77 Å (180° apart)", "O2": "1 As at 1.79 Å, 1 Ga at 1.86 Å (As–O–Ga 110°) and 1 Ca at 2.43 Å"}, "shortest_distances_of_other_pairs_Å": {"Ga–Ga": 3.54, "Ca–Ga": 3.69}, "lowest_mixture_of_other_formulas": [{"formula": "Ga2O3", "space_group": "C2/m", "share_of_atoms": 0.417, "formation_energy_eV_per_atom": -2.087, "structure_is_from": "the Materials Project"}, {"formula": "CaAsO3", "space_group": "P-1", "share_of_atoms": 0.417, "formation_energy_eV_per_atom": -2.305, "structure_is_by_analogy": true}, {"formula": "As2O3", "space_group": "P2_1/c", "share_of_atoms": 0.139, "formation_energy_eV_per_atom": -1.265, "structure_is_from": "the Materials Project"}, {"formula": "As", "share_of_atoms": 0.028}], "energy_above_that_mixture_meV_per_atom": 21}, "structure": {"cell": {"a": 5.174, "c": 23.58}, "sites": [["Ca", "3a", 0, 0, 0], ["Ga", "6c", 0, 0, 0.425], ["As", "6c", 0, 0, 0.2317], ["O", "3b", 0, 0, 0.5], ["O", "18f", 0.0264, 0.3103, 0.2704]], "relaxed_in": "r²SCAN", "before_relaxation": {"source": "a calculated one from the Open Quantum Materials Database", "space_group": "R32", "cell": {"a": 5.186, "c": 23.433}, "sites": [["Ca", "3a", 0, 0, 0], ["Ga", "6c", 0, 0, 0.4241], ["As", "6c", 0, 0, 0.2306], ["O", "3b", 0, 0, 0.5], ["O", "18f", 0.0206, 0.31, 0.2706]]}}, "notes_on_the_results": {"notes": ["Through its 6 O, Ca shares corners with 6 Ga and 6 As. Through its 4 O, Ga shares corners with 3 Ca, 1 Ga (Ga–O–Ga 180°) and 3 As. Through its 3 O, As shares corners with 3 Ca and 3 Ga.", "The formation energy is relative to fcc Ca, α-Ga, black As (not its usual form) and O₂ molecules.", "The relaxed crystal is itself among the listed phases, one from OQMD.", "No moments survive from a start with parallel spins.", "The band gap is indirect, from the zone-boundary point k = (0.5, 0, 0.5) to a point near k = (0.33, 0.33, 0). The least direct gap lies at a point near k = (0.33, 0.29, 1.07). Here k is in the reciprocal axes of the conventional cell."]}, "run_times": {"relaxation_and_ground_state": ["The learned potential PET-MAD, first guess at the structure, which DFT may not use (12 atoms): 11 s on 4 vCPUs (AMD EPYC).", "r²SCAN single point, 2 runs (12 atoms): 12 s (49 k-points, spin-polarised) and 14 s (196 k-points) on 4 vCPUs (AMD EPYC).", "r²SCAN relaxation (12 atoms, 49 k-points, 6 steps): 15 s on 4 vCPUs (AMD EPYC).", "r²SCAN single point with band energies, 3 runs (12 atoms, 49 k-points): from 15 s (bands at 41 k-points) to 16 s (bands at 39 k-points) on 4 vCPUs (AMD EPYC), summing to 47 s.", "Together these used 6.6 vCPU-minutes."]}}